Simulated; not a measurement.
{"formula": "CsH2Br3", "space_group": "C2/c", "property": "relaxed structure and formation energy", "method": {"name": "r²SCAN+rVV10", "program": "dft"}, "notes": ["A learned potential took the relaxation's first steps, and DFT finished it. No distortion of lower symmetry was looked for, except any that an order of spins or orbitals brings, so the crystal may be unstable against one.", "The hull is built from a list of measured and predicted phases of these elements, in the same method. Most of those were relaxed by a learned potential and then loosely by DFT, which in a few left the potential's cell as it was.", "The formation energy leaves out zero-point energy, which matters with so much hydrogen.", "A label such as Br1 counts that element's sites, in the structure's order.", "The formation energy is relative to bcc Cs, H₂ molecules and solid Br₂.", "The gap of a halide in r²SCAN+rVV10 is typically 25 to 35% too narrow, by our tests."], "caution": "Some of these results are doubtful; see the notes after them.", "values": {"formation_energy_eV_per_atom": -0.898, "energy_above_hull_meV_per_atom": 0, "cohesive_energy_eV_per_atom": 2.55, "band_gap_eV": 5.09, "gap_is_direct": true, "least_direct_gap_eV": 5.09, "density_g_per_cm3": 3.82, "volume_Å3_per_atom": 27.13, "magnetic_order": "none", "dimensions_of_bonding": 3, "is_polar": false, "nearest_neighbours_Å": {"H–Br": 1.53, "Cs–Br": 3.59}, "neighbours": {"Cs": "11 Br at 3.59 to 4.15 Å [1 more Br at 4.87 Å]", "H": "1 Br at 1.53 Å, facing 1 Br at 1.97 Å (Br–H···Br 171°)", "Br1": "2 H at 1.97 Å (bonded to other atoms) and 3 Cs (1 at 3.59 and 2 at 3.85 Å)", "Br2": "1 H at 1.53 Å and 4 Cs at 3.70 to 4.15 Å"}, "lowest_mixture_of_other_formulas": [{"formula": "CsHBr2", "space_group": "Pnma", "share_of_atoms": 0.667, "formation_energy_eV_per_atom": -1.199, "structure_is_from": "our own calculations"}, {"formula": "HBr", "space_group": "Cmc2_1", "share_of_atoms": 0.333, "formation_energy_eV_per_atom": -0.264, "structure_is_from": "the Materials Project"}], "energy_above_that_mixture_meV_per_atom": -11}, "structure": {"cell": {"a": 11.903, "b": 8.458, "c": 7.707, "beta": 122.96}, "sites": [["Cs", "4e", 0, 0.2122, 0.25], ["H", "8f", 0.126, 0.3649, 0.7519], ["Br", "4e", 0, 0.7876, 0.25], ["Br", "8f", 0.2094, 0.4822, 0.7153]], "relaxed_in": "r²SCAN+rVV10", "before_relaxation": {"source": "a guess, made by putting other elements into another crystal's structure, and relaxing or resizing it with learned potentials", "space_group": "C2/c", "cell": {"a": 11.51, "b": 8.963, "c": 7.67, "beta": 104.55}, "sites": [["Cs", "4e", 0, 0.2409, 0.25], ["H", "8f", 0.1153, 0.3214, 0.7048], ["Br", "4e", 0, 0.8329, 0.25], ["Br", "8f", 0.1937, 0.438, 0.6482]]}}, "notes_on_the_results": {"notes": ["The crystal's relaxation moved far from the starting structure.", "No moments survive from a start with parallel spins.", "The band gap is direct, at Γ."], "on_the_method": {"known_error": "On compounds with a large volume per atom in our tests, it missed measured formation enthalpies by 0.06 eV per atom and volumes by 1.7% on average. Its competing phases and elements may have used any of our builds. Put on one zero, their energies agreed within 0.13 meV per atom in nine of ten, but about one magnetic run in fifty ended in another state."}}, "run_times": {"relaxation_and_ground_state": ["The learned potential PET-MAD, first guess at the structure, which DFT may not use (12 atoms): 18 s on 4 vCPUs (AMD EPYC).", "r²SCAN+rVV10 single point (12 atoms, 24 k-points, spin-polarised): 12 s on 4 vCPUs (Intel Xeon).", "r²SCAN+rVV10 single point (12 atoms, 5×5×5 k-mesh): 5 s on 16 vCPUs (AMD EPYC).", "r²SCAN+rVV10 relaxation, 2 runs (12 atoms): 5 s (36 k-points, 2 steps) and 11 s (24 k-points, 10 steps) on 16 vCPUs (AMD EPYC).", "r²SCAN+rVV10 single point with band energies (12 atoms, 36 k-points, bands at 75 k-points): 6 s on 16 vCPUs (AMD EPYC).", "r²SCAN+rVV10 single point with band energies (12 atoms, 36 k-points, bands at 5 k-points): 7 s on 4 vCPUs (Intel Xeon).", "Together these used 9.7 vCPU-minutes."]}}